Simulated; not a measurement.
{"formula": "C3H4BrCdN3S", "space_group": "P2_1/c", "property": "electric field gradients and quadrupole couplings", "method": {"name": "r²SCAN+rVV10", "program": "dft", "known_error": "In our tests on 74 crystals, 83 quadrupole couplings of various elements lay typically 10% from the measured ones, and within 25% four times in five, though small ones can be far off."}, "notes": ["The gradients are for atoms at rest. Vzz is the tensor's principal value of largest size. A coupling is the size of eQVzz/h, for the isotope's tabulated quadrupole moment Q (Stone, IAEA, INDC(NDS)-0833, 2021). A site's number counts its element's sites in the structure's order.", "Our tests had no ²H, and no ¹⁴N in a molecule. Where water or a CH₃, NH₃ or NH₄ group turns, a measured coupling is an average, and can be far smaller.", "The remaining notes are on the crystal's structure and ground state.", "Another structure of this formula may hold other molecules, as an isomer does, and then isn't a form of the same compound.", "The gap in r²SCAN+rVV10 is typically 20 to 30% too narrow, by our tests."], "caution": "Some of these results are doubtful; see the notes after them.", "structure": {"cell": {"a": 11.546, "b": 6.899, "c": 9.78, "beta": 115.22}, "sites": [["Cd", "4e", 0.1191, 0.2422, 0.0263], ["C", "4e", 0.1489, 0.6736, 0.7095], ["C", "4e", 0.286, 0.5954, 0.2426], ["C", "4e", 0.3707, 0.6218, 0.9167], ["N", "4e", 0.0917, 0.6874, 0.1098], ["N", "4e", 0.1781, 0.5424, 0.1311], ["N", "4e", 0.2725, 0.7287, 0.7949], ["H", "4e", 0.3333, 0.4788, 0.9227], ["H", "4e", 0.3736, 0.5125, 0.2871], ["H", "4e", 0.3966, 0.6998, 1.0228], ["H", "4e", 0.4538, 0.6087, 0.8923], ["S", "4e", 0.0694, 0.032, 0.2209], ["Br", "4e", 0.3444, 0.1151, 0.0766]], "relaxed_in": "r²SCAN+rVV10", "starting_structure": "a measured one from the Crystallography Open Database"}, "values": {"sites": {"Cd": {"Vzz_1e21_V_per_m2": 10.0, "asymmetry": 0.88}, "C1": {"Vzz_1e21_V_per_m2": -1.39, "asymmetry": 0.1}, "C2": {"Vzz_1e21_V_per_m2": -2.38, "asymmetry": 0.19}, "C3": {"Vzz_1e21_V_per_m2": 4.12, "asymmetry": 0.09}, "N1": {"Vzz_1e21_V_per_m2": 7.18, "asymmetry": 0.51, "isotope": "14N", "quadrupole_coupling_size_MHz": 3.55, "highest_NQR_line_MHz": 3.12}, "N2": {"Vzz_1e21_V_per_m2": 6.61, "asymmetry": 0.9, "isotope": "14N", "quadrupole_coupling_size_MHz": 3.27, "highest_NQR_line_MHz": 3.19}, "N3": {"Vzz_1e21_V_per_m2": -5.16, "asymmetry": 0.11, "isotope": "14N", "quadrupole_coupling_size_MHz": 2.55, "highest_NQR_line_MHz": 1.98}, "H1": {"Vzz_1e21_V_per_m2": 2.68, "asymmetry": 0.09, "isotope": "2H", "quadrupole_coupling_size_MHz": 0.185, "highest_NQR_line_MHz": 0.143}, "H2": {"Vzz_1e21_V_per_m2": 2.84, "asymmetry": 0.09, "isotope": "2H", "quadrupole_coupling_size_MHz": 0.196, "highest_NQR_line_MHz": 0.152}, "H3": {"Vzz_1e21_V_per_m2": 2.71, "asymmetry": 0.07, "isotope": "2H", "quadrupole_coupling_size_MHz": 0.187, "highest_NQR_line_MHz": 0.144}, "H4": {"Vzz_1e21_V_per_m2": 2.75, "asymmetry": 0.11, "isotope": "2H", "quadrupole_coupling_size_MHz": 0.19, "highest_NQR_line_MHz": 0.148}, "S": {"Vzz_1e21_V_per_m2": 21.0, "asymmetry": 0.39, "isotope": "33S", "quadrupole_coupling_size_MHz": 35.2, "highest_NQR_line_MHz": 18.0}, "Br": {"Vzz_1e21_V_per_m2": 25.1, "asymmetry": 0.1, "Vzz_axis": "towards a neighbouring Cd", "isotope": "79Br", "quadrupole_coupling_size_MHz": 187, "highest_NQR_line_MHz": 93.9}}}, "ground_state": {"method": "r²SCAN+rVV10", "program": "dft", "energy_above_hull_meV_per_atom": 236, "magnetic_order": "none"}, "notes_on_the_results": {"notes": ["Among the atoms of Br, Vzz lies along 2 different directions.", "By Löwdin's projections, Br's p orbital along the axis of Vzz holds 1.78 electrons, and the two across it 1.96 each on average. These counts move charge from anions to cations, so they compare only between sites with like neighbours, and to about 0.03 electron. In our tests an imbalance of under 0.2 electron followed the gradient poorly.", "Where the asymmetry is near 1, Vzz's sign and axis say little.", "The remaining notes are on the crystal's structure and ground state.", "Its volume ends 6% smaller than in the measured structure from which it began. The calculation leaves out thermal and zero-point expansion.", "Another structure of this formula, in space group Pbcn, lies 6 meV per atom below the crystal."]}, "run_times": {"this_property": ["r²SCAN+rVV10 single point with electric field gradients (52 atoms, 72 k-points): 25 s on 16 vCPUs (AMD EPYC).", "r²SCAN+rVV10 single point (52 atoms, 72 k-points): 38 s on 16 vCPUs (AMD EPYC).", "Together these used 17 vCPU-minutes."]}}